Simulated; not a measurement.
{"property": "capture of carriers at a defect's level", "host": "β-Ga₂O₃", "formula": "Ga2O3", "space_group": "C2/m", "defect": "As on a site of O", "symbol": "As_O", "level": "(+1/0)", "lies_on": "site 1 of O's 3 kinds (3 Ga at a mean 1.91 Å in the crystal)", "method": "Every value is calculated by DFT, and not measured, in our plane-wave PAW DFT code. Each is under its method's name: the screened hybrid HSE06; DD-r²SCAN, which is r²SCAN with a share of 1/ε∞ = 0.265 of unscreened exact exchange; the middle-range hybrid HISS; or plain r²SCAN, whose gap is too narrow. The cell has 170 sites, on r²SCAN's lattice, with one mean-value k-point and smooth cutoffs centred on 510 eV (HSE06 and HISS) and 540 eV (DD-r²SCAN and r²SCAN). Each charge's start came from a search of many sites, shapes and spins in r²SCAN and HSE06. HSE06 relaxed those starts. To find two states that a downhill path joins, one charge's structure is then given the other charge and relaxed. Each method relaxed both states at those spins, and followed each along the line through the minima, with closed shells kept unpolarised. Lower electronic states were searched for at both minima's structures, and not at the other points. The points take a looser SCF tolerance than the default, which moved a test's energy by under 0.2 meV. Where the carrier leaves its orbital on the defect, the difference of the two curves is extended as a straight line. Levels have Kumagai and Oba's correction (Phys. Rev. B 89, 195205), and count from that method's own band edges. The ions beyond the cell are added, as a second vibration that a point charge displaces, to the relaxation energies, Huang–Rhys factors, light, barriers and cross-sections. Cross-sections follow Alkauskas, Yan and Van de Walle (Phys. Rev. B 90, 075202), on each method's anharmonic curves. All take HSE06's electron–phonon coupling with the bands within 26 meV of the edge, uncorrected for the cell's charge, and a point charge's Sommerfeld factor at HSE06's harmonic mean mass. That analysis is by our own code. There is no spin–orbit coupling, dispersion term, vibrational entropy or narrowing of the gap by vibrations.", "lab_check": {"result": "This kind missed most of the marks that were set before it was compared with measurements. Only its levels passed. The figures are HSE06's, mostly for Si, Ge and GaN, and no gate oxide or silicon nitride was checked.", "levels": "Passed in HSE06 and DD-r²SCAN, and missed in the other two. 55 of 57 were found, and missed by 0.13 eV on average (10% of the gap), and by up to 0.67. DD-r²SCAN's missed by 0.13, HISS's by 0.18 and r²SCAN's by 0.28. Differences within a host missed by 0.14 eV, which is 90% of their mean size, though those over 0.2 eV had the right sign in 93% of pairs. The only three in oxides (Ga₂O₃ and ZnO) were all about 0.4 eV too shallow (34 to 71% of their depth). HSE06's gaps of GaN and AlN are 8% too narrow, and the other hybrids' 5 to 16% too wide. Oxides' gaps may be further off.", "relaxation_energies": "Missed. 20 were too large by 0.17 eV on average (53% of the measured mean), as an offset and not a factor, and the other hybrids' were larger still. In GaN about 0.07 eV of that comes from how the measured ones are defined. Changes within a host were good to 28%, and those over 0.1 eV had the right sign in 96% of pairs. Ten phonon energies were 37% too low, largely as they leave out the ions beyond the cell.", "light": "Missed. All 16 energies were too low, by 0.45 eV on average (17%; DD-r²SCAN's missed by 12% and HISS's by 11%) and by up to 1.3 in ZnO, though changes over 0.2 eV within a host all had the right sign. Ten widths in GaN were within 11% on average, but their order was unreliable.", "cross_sections": "Missed badly. 30 of 44 got a value. The 16 that release under three times their relaxation energy were off by a median factor of 10, and by up to 10⁵. The other 14 were off by a median factor of about 6,000, and by up to 10¹⁰ or more, nearly all too low, as were all 7 at attractive centres.", "barriers": "Missed. The cross-sections' own had a value for only 11, which missed by 0.02 eV on average, or as much as their size. Of the 16 classical barriers on the curves, 8 were under 0.1 eV, and the rest were 0.12 to 2.3 eV. So a high barrier or a small cross-section here doesn't show that the real capture is slow."}, "known_error": "A random sample, of 69 levels of 25 defects, was repeated in HSE06 in a cell about twice as large, at one k-point. In gaps over 2 eV the levels moved by 0.3% of the gap on average, the relaxation energies by 1.5% of their mean and the barriers by 5% of theirs. In narrower gaps those were 1.3%, 7% and 27%, the last mostly in a few cases. Cross-sections typically moved under twofold, but at worst by over 10⁵ (in Ge). By the later, fuller set of those repeats, about one in nine distances between the minima, and one in seven Huang–Rhys factors, moved by 10% or more. Searching 26 crossings in all coordinates changed their barriers by about 20% of their mean, and lowered 5 by over 0.1 eV. In a small cell, VASP's HSE06 repeated 172 sums of the two relaxation energies to 0.3% of their mean in the wider gaps, and to 0.5% in the narrower. In one more it ended in another electronic state, and was 55% higher. A barrier that rests on an extended curve is rough. Searching 47 defects again, with three times the random moves, found a state that was over 0.1 eV lower at 5 of their 154 stable charges (3%), all in oxides.", "definitions": "Q is the mass-weighted distance along the straight line from the higher charge's minimum (x = 0) to the lower's (x = 1). A charge's relaxation energy is its energy at the other's structure above its own minimum. Its phonon energy is from the cell's curvature along Q about that minimum, and its Huang–Rhys factor counts the phonons in its relaxation. A barrier on the curves is the least classical energy at which the two states meet, with the carrier at its band's edge. Tunnelling or a crossing off the line can make a real activation energy far lower, and a repulsive centre's field adds to it. Marcus's is (released − λ)²/4λ, for the mean relaxation energy λ, where the two are within twofold. A capture is inverted if it releases more than the final charge's relaxation energy. Light's energies are vertical ones, between the level and that band's edge. They're given where they lie in the gap and both charges keep the carrier on the defect, and don't show that it glows. A width is at half height, for a Gaussian. It takes one vibration along the line for all those in the cell, and so is narrower than they would give wherever soft and stiff ones both take part. A cross-section is for direct capture by many phonons alone, into one final structure, and is the coefficient over √(3kT/m), with the density-of-states mass. It leaves out capture through excited or hydrogen-like states, other vibrations, Auger capture and light, so a real one can be far larger. The carrier is taken to be in its band, though many oxides trap holes by themselves. A host's atom between the sites, with an empty site beside it, has sometimes just swung aside by about 1 Å, with its bonds whole. A small v is a vacancy.", "notes_with_values_in_HSE06_unless_they_name_another_method": ["In this host HSE06 traps a hole with no defect, about 0.24 eV from its band's edge. So a defect binds one only by as much as its level is deeper than that.", "Some of these results are doubtful; see the notes after them."], "band_gap_eV": {"HSE06": 4.21, "DD-r²SCAN": 5.54, "HISS": 5.39, "r²SCAN": 3.02}, "level_above_valence_band_eV": {"HSE06": 2.9, "DD-r²SCAN": 3.46, "HISS": 3.52, "r²SCAN": 1.91}, "distance_between_the_minima_u½Å": {"HSE06": 4.96, "DD-r²SCAN": 5.31, "HISS": 5.45, "r²SCAN": 4.76}, "longest_move_of_an_atom_Å": {"HSE06": 0.71, "DD-r²SCAN": 0.76, "HISS": 0.78, "r²SCAN": 0.68}, "part_of_each_relaxation_energy_from_ions_beyond_the_cell_eV": 0.3, "states": [{"charge": 1, "net_spin_μB": 0, "structure_in_HSE06": "One As lies 0.60 Å from a 3-fold site of O, with 1 O at 1.90 Å and 3 Ga at 2.27 to 2.54 Å. Of the host's other atoms, these have drawn apart: O–Ga from 1.94 to 2.78 Å.", "relaxation_energy_eV": {"HSE06": 1.72, "DD-r²SCAN": 1.82, "HISS": 1.91, "r²SCAN": 1.44}, "phonon_energy_meV": {"HSE06": 45, "DD-r²SCAN": 47, "HISS": 47, "r²SCAN": 42}, "Huang_Rhys_factor": {"HSE06": 35.0, "DD-r²SCAN": 36.0, "HISS": 38.0, "r²SCAN": 31.0}}, {"charge": 0, "net_spin_μB": 1, "structure_in_HSE06": "One As lies 0.40 Å from a 3-fold site of O, with 3 Ga at 2.26 to 2.34 Å and 2 O at 2.81 Å.", "relaxation_is_a_rough_one_from_an_extended_curve_in": "HSE06, DD-r²SCAN, HISS and r²SCAN", "relaxation_energy_eV": {"HSE06": 2.03, "DD-r²SCAN": 2.42, "HISS": 2.5, "r²SCAN": 1.96}, "phonon_energy_meV": {"HSE06": 39, "DD-r²SCAN": 40, "HISS": 41, "r²SCAN": 38}, "Huang_Rhys_factor": {"HSE06": 49.0, "DD-r²SCAN": 57.0, "HISS": 58.0, "r²SCAN": 48.0}}], "electron_capture": {"reaction": "As_O(+1) + e⁻ → As_O(0)", "centre": "attractive", "energy_released_eV": {"HSE06": 1.31, "DD-r²SCAN": 2.08, "HISS": 1.88, "r²SCAN": 1.11}, "barrier_rests_on_an_extended_curve_in": "DD-r²SCAN, HISS and r²SCAN", "barrier_on_the_curves_eV": {"DD-r²SCAN": 0.03, "HISS": 0.08}, "Marcus's_barrier_eV": {"HSE06": 0.04, "DD-r²SCAN": 0.0, "HISS": 0.01, "r²SCAN": 0.05}, "absorbed_light_that_frees_the_carrier_eV": {"HSE06": 3.03, "DD-r²SCAN": 3.9, "HISS": 3.79, "r²SCAN": 2.55}, "doubts_on_the_cross_section": "The coupling along the line is very weak, as it is where symmetry forbids it, so other vibrations, or a band just past the edge, may carry the capture. An attractive centre often captures much faster through its hydrogen-like states.", "direct_multiphonon_cross_section_at_300_K_cm²": {"HSE06": 1.6e-18, "DD-r²SCAN": 6.8e-17, "HISS": 1e-17, "r²SCAN": 4.5e-19}, "its_range_among_the_hybrids_in_decades": 1.6, "in_HSE06": {"coupling_eV_per_u½Å": 0.0008, "coupling_taken_at": "As_O(0)", "Sommerfeld_factor_at_300_K": 7.7, "coefficient_at_300_K_cm³_per_s": 3.5e-11, "cross_section_cm²": {"150 K": 4.9e-19, "450 K": 3e-18}, "its_activation_energy_near_300_K_eV": 0.05}}, "hole_capture": {"reaction": "As_O(0) + h⁺ → As_O(+1)", "centre": "neutral", "energy_released_eV": {"HSE06": 2.9, "DD-r²SCAN": 3.46, "HISS": 3.52, "r²SCAN": 1.91}, "barrier_on_the_curves_eV": {"DD-r²SCAN": "not found, as the level stops moving", "HISS": "not found, as the level stops moving"}, "Marcus's_barrier_eV": {"HSE06": 0.14, "DD-r²SCAN": 0.21, "HISS": 0.19, "r²SCAN": 0.01}, "emitted_light_eV": {"HSE06": 1.18, "DD-r²SCAN": 1.64, "HISS": 1.6, "r²SCAN": 0.47}, "its_width_at_0_K_eV": {"HSE06": 0.4, "DD-r²SCAN": 0.4, "HISS": 0.4}, "doubts_on_the_cross_section": "In HSE06 and r²SCAN the curves cross close to the minimum at which the coupling was taken, where a coupling that is linear in the move vanishes, so the cross-section may be off tenfold or more, mostly by being too small.", "direct_multiphonon_cross_section_at_300_K_cm²": {"HSE06": 1.8e-22, "r²SCAN": 3.1e-18}, "in_HSE06": {"coupling_eV_per_u½Å": 0.0086, "coupling_taken_at": "As_O(0)", "Sommerfeld_factor_at_300_K": 1.0, "coefficient_at_300_K_cm³_per_s": 1.1e-15, "cross_section_cm²": {"150 K": 1e-22, "450 K": 5.4e-22}, "its_activation_energy_near_300_K_eV": 0.05}}, "agreement_between_methods": {"the_level_lies": {"in the gap's upper half": "HSE06, DD-r²SCAN, HISS and r²SCAN"}, "the_lower_barrier_on_the_curves_is": {"the electron's": "HSE06", "neither, within 0.05 eV or both too high": "r²SCAN"}, "the_electron's_capture_is": {"not inverted": "HSE06, DD-r²SCAN, HISS and r²SCAN"}, "the_hole's_capture_is": {"inverted": "HSE06, DD-r²SCAN, HISS and r²SCAN"}, "range_of_λ_among_the_hybrids_as_percent_of_its_mean": 16}, "atoms_in_HSE06": {"orbital_that_takes_the_carrier": "By Löwdin's projections at x = 0.5 and one k-point, which can make like atoms differ, it has 51% on As1 (mostly p), 15% on O1 (mostly p) and 6% on Ga3 (mostly p), and 2% on the half of the atoms that is furthest from the defect.", "bonds_and_near_distances_that_change_most_Å_from_+1_to_0": ["O1–As1 1.898 → 2.809", "O1–Ga5 2.779 → 1.941", "Ga3–As1 2.543 → 2.342", "Ga5–O4 1.923 → 2.056", "Ga3–O3 2.058 → 2.167", "Ga4–O1 2.059 → 1.954"], "columns": "atom | place at x = 0, in Å from the defect's middle | move to x = 1, in Å | moments at x = 0 and 1, in μB | Bader charges likewise", "nearest_atoms": ["As1 | 0.00 0.00 0.00 | -0.14 -0.17 0.10 | 0.00 0.55 | -0.13 -0.60", "O1 | 1.56 0.89 -0.62 | 0.41 0.46 -0.35 | 0.00 0.06 | -1.27 -1.33", "Ga1 | -1.15 -0.15 -1.96 | 0.04 -0.02 0.01 | 0.00 0.02 | 1.73 1.72", "Ga2 | -0.91 1.54 1.50 | 0.04 -0.02 0.03 | 0.00 0.04 | 1.80 1.82", "Ga3 | -0.79 -1.81 1.60 | -0.07 -0.04 -0.04 | 0.00 0.04 | 1.92 1.83", "O2 | 1.99 -1.77 -0.97 | -0.01 0.09 0.01 | 0.00 0.06 | -1.34 -1.33", "O3 | -0.99 -0.21 2.87 | -0.01 0.03 0.04 | 0.00 0.03 | -1.34 -1.34", "Ga4 | 2.25 -0.28 -2.17 | 0.03 0.10 0.01 | 0.00 0.01 | 2.05 2.05", "Ga5 | 2.27 2.99 -2.29 | -0.01 -0.12 0.16 | 0.00 0.01 | 2.02 2.05", "O4 | 2.42 4.41 -3.58 | 0.00 -0.03 0.06 | 0.00 0.00 | -1.35 -1.35"]}, "curves_in_HSE06": {"columns": "x | Q in u½Å | the cell's energy in eV above its own minimum, of As_O(+1) | of As_O(0). Brackets mark a point that the curve leaves out, as one charge's electrons are changing their state there or before it, and a dash one that wasn't obtained.", "points": ["-0.47 | -2.34 | 2.672 | (4.356)", "-0.38 | -1.88 | 1.458 | (3.140)", "-0.27 | -1.36 | 0.636 | (2.313)", "-0.19 | -0.95 | 0.275 | (1.942)", "0.00 | 0.00 | 0.000 | (1.563)", "0.17 | 0.83 | 0.120 | 1.273", "0.33 | 1.65 | 0.378 | 0.899", "0.50 | 2.48 | 0.672 | 0.568", "0.67 | 3.31 | 0.946 | 0.295", "0.83 | 4.13 | 1.185 | 0.090", "1.00 | 4.96 | 1.424 | 0.000", "1.22 | 6.05 | 1.963 | 0.271", "1.32 | 6.52 | 2.404 | 0.639", "1.43 | 7.11 | 3.292 | 1.458", "1.54 | 7.64 | 4.552 | 2.671"]}, "host_crystal": {"primitive_cell_Å": ["0.0000 3.0398 0.0000", "-1.3888 0.0000 5.6410", "6.1283 -1.5199 0.0022"], "supercell_matrix": [[-2, -2, -1], [-4, 1, 0], [1, -1, -2]], "nearest_image_Å": 12.6, "means_over_directions_in_r²SCAN": {"optical_permittivity": 3.78, "static_permittivity": 11.0, "mean_longitudinal_optical_phonon_meV": 80}, "masses_of_one_band_and_valley_in_HSE06": {"electron": {"density_of_states": 0.27, "harmonic_mean": 0.27}, "hole": {"density_of_states": 3.7, "harmonic_mean": 3.6}}}, "notes_on_the_results": {"notes_with_values_in_HSE06_unless_they_name_another_method": ["This As_O(+1) lies 0.30 eV above the lowest that was found at that charge, which lies on site 3 of O's 3 kinds (3 Ga at a mean 1.87 Å in the crystal). The level between the two charges' lowest states, which needs a change of site, is at 3.20 eV from the valence band's edge.", "At the other charge's structure As_O(+1) has a lower electronic state than the one whose values are given: by 0.16 eV in HSE06 (net spin 2 μB), 0.26 eV in DD-r²SCAN (net spin 2 μB), 0.13 eV in HISS (net spin 2 μB) and 0.17 eV in r²SCAN (net spin 2 μB).", "As_O(0) is never the lowest charge (a negative U), by at least 0.15 eV: +1 and -1 are equal at 3.05 eV from the valence band's edge, though their lowest states and its own aren't all on one kind of site.", "In HSE06, DD-r²SCAN, HISS and r²SCAN an atom moves by over 0.6 Å, so one straight vibration describes the change only roughly.", "In DD-r²SCAN and HISS the level stops moving along the line before it reaches the valence band. An excited state, which an extended curve may follow, or other motions could still take it there, so this doesn't show that holes are captured slowly."]}, "run_times": ["HSE06 relaxation and search for lower electronic states in our DFT code, 4 runs (170 atoms): 19 to 31 s each on one H200.", "HSE06 in our DFT code: both charges' relaxations, the points of both curves, and the searches for lower electronic states (170 atoms): 194 s on one H200.", "HSE06 relaxation of the perfect supercell, and band edges in the primitive cell, in our DFT code (170 atoms): 19 s on one H200.", "HSE06 electron–phonon couplings with the band edges in our DFT code (170 atoms): 101 s on one H200.", "DD-r²SCAN in our DFT code: both charges' relaxations, the points of both curves, and the searches for lower electronic states (170 atoms): 381 s on one H200.", "DD-r²SCAN relaxation of the perfect supercell, and band edges in the primitive cell, in our DFT code (170 atoms): 17 s on one H200.", "HISS in our DFT code: both charges' relaxations, the points of both curves, and the searches for lower electronic states (170 atoms): 314 s on one H200.", "HISS relaxation of the perfect supercell, and band edges in the primitive cell, in our DFT code (170 atoms): 51 s on one H200.", "r²SCAN in our DFT code: both charges' relaxations, the points of both curves, and the searches for lower electronic states (170 atoms): 1,404 s on 32 vCPUs (Intel Xeon).", "r²SCAN relaxation of the perfect supercell, and band edges in the primitive cell, in our DFT code (170 atoms): 20 s on 32 vCPUs (AMD EPYC)."]}